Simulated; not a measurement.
{"material": "amorphous Si₅₆Ca₄₄ oxide", "nominal_atomic_percent": {"Ca": 17.19, "O": 60.94, "Si": 21.88}, "how_its_cells_were_made": "The learned potential PET-MAD-S 1.6 cooled 6 melts of about 100 atoms (starting temperature 3600 to 4000 K) at 79 to 88 K/ps, with its pressure corrected to DFT's, to 45% of their starting temperature, and then to 300 K in a few ps. VASP, in r²SCAN+rVV10 without spin, then relaxed each glass's atoms and volume at 0 K. Springs kept the hot anions from pairing. So fast a quench leaves more disorder than a real glass has, and the composition may really crystallise or unmix.", "cells": 6, "density": {"method": "The volume that VASP's r²SCAN+rVV10 gave after the learned potential's quench.", "known_error": "It was 4% from the measured density (root mean square) in 45 oxide glasses and dense films.", "g_per_cm3": 2.68}, "thermal_conductivity": {"method": "Calculated by the harmonic theory of Allen and Feldman, in r²SCAN+rVV10 without spin, by our plane-wave PAW DFT code. That relaxed each cell's atoms again at its volume, to 0.003 eV/Å, and found its force constants by perturbation theory, at 500 eV and Γ. They were interpolated to 4×4×4 wavevectors, with the long-ranged forces of the Born charges. A mode's diffusivity sums its couplings to the others by the heat flux, and we gave that sum's delta function a Gaussian's standard deviation of 1.2 to 1.3 meV, which is four spacings of the lower half of the modes. The modes have Bose–Einstein statistics, and the structure is frozen at every temperature. Anharmonicity, the long free paths of sound waves, any electrons' heat and a film's interfaces are left out.", "known_error": "It usually reads low, and it failed its check on films. For about 55 bulk oxide glasses at room temperature, it gave a median 0.8 of the measured value, and 0.65 to 1.1 for eight in ten. About a quarter of those were measured as diffusivities, which we multiplied by our own heat capacities. For 19 oxide and nitride films the median was 0.8 too, but that range was 0.5 to 1.6, and it predicted the changes between one laboratory's films no better than assuming none. In–Zn and In–Ga–Zn oxides read 0.45 to 0.75, and no oxide of Hf or Zr could be checked. Other temperatures are nearly unchecked, and the cold values can be much lower still, as Si₃N₄'s was at 100 K.", "numerical_tests": "In tests on three to fourteen oxide cells each, other k-points, a higher cutoff or HSE06 moved the value at 300 K by under 2%. Twice the atoms moved Al₂O₃'s by 2%, and SiO₂'s by −1 ± 8%. VASP's force constants, with our own sum, agreed within 3% in two cells.", "at_300_k_w_per_m_k": 0.777, "its_standard_error_over_the_cells": 0.01, "by_cell_at_300_k_w_per_m_k": {"1": 0.744, "2": 0.759, "3": 0.77, "4": 0.81, "5": 0.789, "6": 0.789}, "thermal_diffusivity_at_300_k_mm2_per_s": 0.396, "by_temperature_w_per_m_k": {"100 K": 0.433, "150 K": 0.578, "200 K": 0.67, "250 K": 0.732, "300 K": 0.777, "400 K": 0.836, "500 K": 0.873, "600 K": 0.896}}, "minimum_thermal_conductivity": {"method": "Cahill and Pohl's formula, for comparison, with the speeds of sound from Voigt's averages of VASP's r²SCAN+rVV10 elastic constants. For those a learned potential proposed how the ions follow a strain.", "known_error": "For about 75 oxides and nitrides, the value at 300 K was a median 1.0 times the measured one, and 0.7 to 1.6 for eight in ten. Such cells' Young's moduli average about a fifth under the measured ones, so the speeds are probably a tenth low.", "longitudinal_and_transverse_speeds_km_per_s": [5.59, 3.02], "at_300_k_w_per_m_k": 0.97, "at_high_temperature_w_per_m_k": 1.1}, "thermodynamics": {"method": "Our harmonic sums over the same r²SCAN+rVV10 modes of our DFT code, at constant volume.", "known_error": "They weren't checked against measurements. They leave out anharmonicity, expansion, the glass transition and the configurational entropy.", "heat_capacity_j_per_g_k": {"100 K": 0.294, "150 K": 0.447, "200 K": 0.565, "250 K": 0.658, "300 K": 0.733, "400 K": 0.841, "500 K": 0.91, "600 K": 0.957}, "vibrational_entropy_at_300_k_j_per_k_and_mole_of_atoms": 17.1, "zero_point_energy_mev_per_atom": 87.3}, "vibrations": {"method": "Our sums over the same harmonic r²SCAN+rVV10 modes and Allen–Feldman diffusivities of our DFT code, with the cells pooled. A participation ratio is 1 where all atoms share a mode's energy equally.", "known_error": "They weren't checked against measurements. In four cells of various glasses, VASP's wavenumbers agreed within about 5 cm⁻¹ (root mean square). So small a cell describes the lowest band poorly, and overstates a localised mode's participation ratio.", "columns": ["per cent of the modes", "their mean diffusivity in mm²/s", "per cent of the conductivity at 300 K", "their mean participation ratio at Γ", "per cent of the infrared intensity at Γ, by the Born charges of every cell"], "by_wavenumber_per_cm": {"0 to 100": [7.0, 0.798, 20.9, 0.39, 0.7], "100 to 200": [16.0, 0.559, 32.4, 0.4, 3.2], "200 to 300": [16.0, 0.409, 22.0, 0.41, 7.6], "300 to 400": [13.1, 0.269, 10.7, 0.41, 8.0], "400 to 500": [11.9, 0.245, 7.6, 0.4, 10.9], "500 to 600": [7.1, 0.183, 2.9, 0.32, 4.9], "600 to 700": [3.8, 0.084, 0.6, 0.2, 2.2], "700 to 800": [4.2, 0.111, 0.7, 0.17, 4.6], "800 to 900": [3.1, 0.059, 0.2, 0.08, 10.0], "900 to 1000": [7.6, 0.148, 0.9, 0.16, 23.6], "1000 to 1100": [7.5, 0.197, 0.9, 0.17, 18.0], "1100 to 1200": [2.4, 0.18, 0.2, 0.08, 5.6], "1200 to 1300": [0.2, 0.091, 0.0, 0.02, 0.9]}}, "dielectric_response": {"method": "Perturbation theory in r²SCAN+rVV10 by our DFT code, on a shifted 2×2×2 mesh, with the ions' part from the harmonic modes at Γ. One soft mode can dominate that part in a cell, so these are medians over every cell.", "known_error": "These weren't themselves checked against measurements. In 356 oxide cells both constants were a median 2% above those of a method in VASP, whose static constant erred by about 25% against measured oxides. That one was 1.6 to 1.8 times too high for five of nine films with much La or Zr, and only 0.4 to 0.6 of the four highest measured constants, those of Nb₂O₅, SrTa₂O₆, LaLuO₃ and a bismuth borate.", "electronic_dielectric_constant": 2.56, "static_dielectric_constant": 7.91, "mean_born_charges_e": {"Ca": 2.34, "O": -1.75, "Si": 3.05}}, "run_times": ["r²SCAN+rVV10 relaxation, perturbation theory with a field and Allen–Feldman sums in our DFT code, 6 runs (100 to 102 atoms): 400 to 505 s each on 16 vCPUs (AMD EPYC)."]}